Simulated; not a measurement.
{"formula": "Cd4Te3S", "space_group": "Pmm2", "property": "refractive index and optical absorption", "method": {"name": "r²SCAN+rVV10 by independent particles, moved to HSE06's gap, without excitons, local fields, phonons or spin–orbit coupling", "program": "dft", "known_error": "In our tests on 54 crystals with direct gaps over 1.2 eV, it missed the refractive index measured below the gap by 3% on average, while Abbe numbers were about a quarter too high, and absorption near the edge was often only half the measured."}, "notes": ["If p, d or f levels of Te form a band edge, spin–orbit coupling mixes them, which can shrink the spread between polarisations.", "The onsets share the error of HSE06's gap. In our tests on 150 semiconductors to which it gave 1 to 4 eV, HSE06 missed the measured gap by 0.3 eV on average, and was up to about 1 eV too narrow in ionic ones.", "The remaining notes are on the crystal's structure and ground state.", "Without spin–orbit coupling, a narrow gap in r²SCAN+rVV10 of a compound of Sb, Te, Hg or Tl can be too wide as well as too narrow.", "With spin–orbit coupling a gap in r²SCAN+rVV10 is usually too narrow, so it needn't be nearer the real one than the gap without."], "caution": "Some of these results are doubtful; see the notes after them.", "values": {"refractive_index_at_long_wavelengths": 2.62, "electronic_permittivity": 6.87, "refractive_index_at_589_nm": 2.86, "refractive_index_at_589_nm_by_polarisation": {"along a": 2.8, "along b": 2.88, "along c": 2.89}, "birefringence_at_long_wavelengths": 0.015, "birefringence_at_589_nm": 0.088, "abbe_number": null, "onset_of_direct_absorption_at_1_per_μm_eV": 1.51, "onset_above_band_gap_eV": 0.16, "onset_of_direct_absorption_at_10_per_μm_eV": 2.92, "direct_absorption_at_589_nm_per_μm": 5.0, "efficiency_of_an_ideal_solar_cell_0.5_μm_thick_by_direct_absorption_percent": 28.9}, "structure": {"cell": {"a": 4.493, "b": 9.017, "c": 6.305}, "sites": [["Cd", "1a", 0, 0, 0], ["Cd", "1b", 0, 0.5, 0.0561], ["Cd", "2h", 0.5, 0.2697, 0.4989], ["Te", "1c", 0.5, 0, 0.2673], ["Te", "2g", 0, 0.2628, 0.7653], ["S", "1d", 0.5, 0.5, 0.2623]], "relaxed_in": "r²SCAN+rVV10", "starting_structure": "a calculated one, made by putting other elements into a structure from the Materials Project or the Crystallography Open Database and relaxing it with the learned potential PET-OMat"}, "ground_state": {"method": "r²SCAN+rVV10", "program": "dft", "energy_above_hull_meV_per_atom": 21, "magnetic_order": "none"}, "notes_on_the_results": {"notes": ["Every transition is moved up by 0.42 eV, which makes the least direct gap 1.35 eV, as in HSE06. That is also its band gap.", "The transition across r²SCAN+rVV10's least direct gap, at Γ, is allowed: its Kane energy 2|p|²/m is 2.55 eV, as a mean over polarisations (7.6 along a, 0.00 along b and 0.00 along c). Another strong transition lies only 0.15 eV higher, and isn't counted.", "Some polarisation reaches 1 per μm at 1.38 eV, and at 1.60 eV all of them do, a spread of 0.21 eV. By axis, it is first reached at 1.38 eV along a, 1.53 eV along b and 1.60 eV along c.", "Up to 8 eV, the mean ε₂, smoothed, has a peak of 13 at 5.4 eV.", "Light of 589 nm lies above the direct gap, so the index there is the real part of a complex one, which we haven't tested and which can change fast with the wavelength. The mean index rises by 0.0608 from 656 to 486 nm, for an Abbe number of 30.5, which doesn't count, since the crystal absorbs at or near those wavelengths.", "Sunlight (AM1.5G) offers 34.7 mA/cm² above the band gap of 1.35 eV, of which a film 500 nm thick on a mirror, with no reflection at its front, absorbs 29.9. With only the radiative loss of a perfect absorber with that gap, a film's efficiency would be 28.9%.", "Spin–orbit coupling, which is left out, narrows the least direct gap by 0.21 eV, and may move the onsets by as much. The absorption at 589 nm could then be much stronger.", "The remaining notes are on the crystal's structure and ground state.", "Another structure of this formula, one from Alexandria in space group Pmn2_1, lies 7 meV per atom below the crystal."]}, "run_times": {"this_property": ["HSE06 single point (8 atoms, 72 k-points): 15 s on 16 vCPUs (AMD EPYC).", "r²SCAN+rVV10 single point with independent-particle optics, 2 runs (8 atoms, 120 k-points): 27 s (1 k-point for the optics, 14 empty bands) and 6.9 min (45 empty bands) on 4 vCPUs (AMD EPYC).", "Together these used 33 vCPU-minutes."]}}